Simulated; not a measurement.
{"formula": "Ca3InO", "space_group": "Pm-3m", "property": "phonon-limited electrical resistivity", "method": {"name": "An attempt at harmonic phonons and their coupling to each spin's electrons by linear response in PBEsol, without spin–orbit coupling", "program": "dft", "known_error": "It leaves out magnons and disorder of the spins, and in our tests it gave 0.24 to 0.79 times the measured resistivities of seven magnets that are ordered at 300 K, and Fe's current a polarisation of 21%, against 77% measured in a film (arXiv:2412.20531)."}, "notes": ["It's in PBEsol since we don't run r²SCAN's linear response on magnets."], "caution": "The crystal's structure or ground state is in some doubt; see the notes after the results.", "values": {"resistivity_300K_microohm_cm": null}, "structure": {"cell": {"a": 4.86}, "sites": [["Ca", "3c", 0, 0.5, 0.5], ["In", "1a", 0, 0, 0], ["O", "1b", 0.5, 0.5, 0.5]], "relaxed_in": "r²SCAN", "starting_structure": "a calculated one, made by putting other elements into a structure from the Materials Project or the Crystallography Open Database and relaxing it with the learned potential PET-OMat"}, "ground_state": {"method": "r²SCAN", "program": "dft", "energy_above_hull_meV_per_atom": 0, "magnetic_order": "ferromagnetic", "kind_of_order_is_decided_in_this_method": false}, "notes_on_the_results": {"notes": ["No value is given. PBEsol loses its moments, so the response would be of another state than the ground state's. Either state may be the real one.", "The remaining notes are on the crystal's structure and ground state.", "The magnetic order is undecided, since a rougher run with opposed spins, which are slight within the atomic spheres, ended near or below parallel spins and wasn't followed up. DFT often gives a metal weak moments that the real one lacks, so this one's may not be real."]}, "run_times": {"this_property": ["PBEsol single point, 3 runs (5 atoms): from 6 s (5×5×5 k-mesh, spin-polarised) to 12 s (864 k-points, spin-polarised) on 4 vCPUs (Intel Xeon), summing to 25 s.", "PBEsol relaxation (5 atoms, 500 k-points, 5 steps): 10 s on 4 vCPUs (Intel Xeon).", "Together these used 2.3 vCPU-minutes."]}}